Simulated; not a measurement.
{"formula": "Mg4Pd15Zn", "space_group": "P4/mmm", "property": "plasma frequency and Fermi velocity", "method": {"name": "r²SCAN", "program": "The DFT code and BoltzTraP2 26.3.1", "known_error": "In our tests on 28 metals, its plasma frequencies missed the measured ones by 13% in the median and were mostly too high, most of all in the magnets Fe and FeSn, at 1.7 and 2.6 times the measured."}, "notes": ["BoltzTraP2 interpolated the bands from 17019 irreducible k-points. The sums over the Fermi surface are at 300 K, without spin–orbit coupling. The plasma frequency is Drude's, unscreened. All electrons are taken to have one mean free path λ, which isn't calculated. Correlations that make electrons heavier are left out."], "values": {"plasma_frequency_eV": 5.06, "rms_fermi_velocity_1e5_m_per_s": 3.96, "resistivity_times_mean_free_path_1e-16_ohm_m2": 9.43, "lowest_plasma_frequency_eV": 4.76, "highest_plasma_frequency_eV": 5.21, "resistivity_times_mean_free_path_along_best_axis_1e-16_ohm_m2": 9.12, "resistivity_times_mean_free_path_along_worst_axis_1e-16_ohm_m2": 10.1}, "structure": {"cell": {"a": 3.922, "c": 19.587}, "sites": [["Mg", "2g", 0, 0, 0.1971], ["Mg", "2g", 0, 0, 0.3992], ["Pd", "1c", 0.5, 0.5, 0], ["Pd", "2e", 0, 0.5, 0.5], ["Pd", "2h", 0.5, 0.5, 0.198], ["Pd", "2h", 0.5, 0.5, 0.3991], ["Pd", "4i", 0, 0.5, 0.0966], ["Pd", "4i", 0, 0.5, 0.2984], ["Zn", "1a", 0, 0, 0]], "relaxed_in": "r²SCAN", "starting_structure": "a calculated one from the Alexandria database"}, "ground_state": {"method": "r²SCAN", "program": "dft", "energy_above_hull_meV_per_atom": 19, "magnetic_order": "none"}, "notes_on_the_results": {"notes": ["The plasma frequency is 5.21 eV in the ab plane and 4.76 along c, with a root mean square of 5.06. On their own k-mesh, these sums have 0.94 states per eV and atom at the Fermi level.", "The resistivity times λ is 9.12 × 10⁻¹⁶ Ω m² in the ab plane and 10.1 along c, with a harmonic mean of 9.43."]}, "run_times": {"this_property": ["r²SCAN single point with band energies, 69 runs (20 atoms, 144 k-points): from 26 s (bands at 84 k-points) to 2.6 min (bands at 320 k-points) on 16 vCPUs, summing to 73 min.", "BoltzTraP2, band interpolation and Boltzmann transport, 6 runs (20 atoms, 15 bands): from 4 s (44 irreducible k-points) to 90 s (3,125 irreducible k-points) on 4 vCPUs (AMD EPYC), summing to 2.3 min.", "BoltzTraP2, band interpolation and Boltzmann transport, 2 runs (20 atoms, 15 bands): 7.5 min (8,330 irreducible k-points) and 29 min (17,019 irreducible k-points) on 32 vCPUs.", "Together these used 39 vCPU-hours."]}}